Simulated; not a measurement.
{"formula": "In2S3", "space_group": "P6_1", "property": "orbital make-up of the electronic states", "method": {"name": "r²SCAN+rVV10, with Löwdin's projections of the states", "program": "our DFT code", "known_error": "In our tests on 61 crystals, our DFT code and VASP agreed within 0.05 eV on a centre and 1 point on a share nine times in ten, but another choice of orbitals often changes a share by 10 to 60% of itself, and typically moves a centre by 0.1 eV, or by 0.3 for an early metal's d and 0.7 for a metal's p."}, "notes": ["Our DFT code projects the states on free atoms' orbitals, made orthogonal by Löwdin's method, and our own script averages over energy, so counts and shares are approximate.", "A shell's centre is the mean energy of the middle 80% of its filled states, over all its element's atoms, and its marks are the means around their 10% and 90% points. Its count includes its share of the bonds, so a formally empty shell has one too.", "Energies are from the valence-band top, and states are counted down to −17 eV. A shell may have gaps between its marks, so its centre is a mean and needn't be a level. Weight in a distant band can pull a mark far out, and the centre too.", "The shares of the highest filled and the lowest empty state are means over any states that are degenerate with them. Those within 0.3 eV can differ, since a flatter band nearby can outweigh that state.", "The rest of the states lies in shells that aren't named, such as most elements' outer s, or in no orbital, as between the atoms.", "These states are calculated without spin–orbit coupling, which would split In 5p.", "The remaining notes are on the crystal's structure and ground state.", "The gap in r²SCAN+rVV10 is typically 20 to 30% too narrow, by our tests."], "values": {"filled_shells": {"In 5s": {"electrons_per_atom": 0.9, "centre_eV": -5.73, "lower_mark_eV": -12.3, "upper_mark_eV": -3.3}, "In 5p": {"electrons_per_atom": 1.5, "centre_eV": null, "lower_mark_eV": null, "upper_mark_eV": -1.2}, "S 3p": {"electrons_per_atom": 4.6, "centre_eV": -1.91, "lower_mark_eV": -4.7, "upper_mark_eV": -0.3}}, "shares_within_0.3_eV_of_the_valence_band_top_percent": {"S 3p": 96, "In 5p": 1, "the rest": 3}, "shares_within_0.3_eV_of_the_conduction_band_bottom_percent": {"In 5s": 49, "S 3p": 30, "In 5p": 3, "the rest": 18}, "shares_of_the_highest_filled_state_percent": {"S 3p": 96, "In 5p": 1, "the rest": 3}, "shares_of_the_lowest_empty_state_percent": {"In 5s": 53, "S 3p": 27, "In 5p": 1, "the rest": 20}}, "structure": {"cell": {"a": 6.93, "c": 18.528}, "sites": [["In", "6a", -0.0058, 0.2975, 0], ["In", "6a", 0.0231, 0.3545, 0.3597], ["S", "6a", 0.0305, 0.3504, 0.4952], ["S", "6a", 0.0408, 0.3607, 0.1455], ["S", "6a", 0.0716, 0.7306, 0.3558]], "relaxed_in": "r²SCAN+rVV10", "starting_structure": "a guess, made by putting other elements into another crystal's structure, and relaxing or resizing it with learned potentials"}, "ground_state": {"method": "r²SCAN+rVV10", "program": "our DFT code", "energy_above_hull_meV_per_atom": 42, "magnetic_order": "none"}, "notes_on_the_results": {"notes": ["Part of In 5p lies far down, among the s bands, which pull its lower mark down to −12.3 eV, and can pull its centre too, which comes out at −5.25 eV, so neither is given as a value.", "The remaining notes are on the crystal's structure and ground state.", "The crystal lies 42 meV per atom above another structure of this formula, a measured one (COD 4000813) in space group I4_1/amd."]}, "run_times": {"this_property": ["Our DFT code, r²SCAN+rVV10 single point with density of states (30 atoms, 48 k-points, 243-point k-mesh for the density of states): 92 s on 16 vCPUs (AMD EPYC)."]}}